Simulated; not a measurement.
{"formula": "La2RhIrP2O2", "space_group": "P-4m2", "property": "Bader charges", "method": {"name": "r²SCAN, with Bader's analysis of the density", "program": "our DFT code", "known_error": "In our tests on over 100 crystals, our DFT code's and VASP's mean charges of an element differed by 0.01 e in the median, and by about 0.3 e at most, in perchlorates, where our DFT code's match a calculation with all the electrons."}, "notes": ["A Bader charge is not an oxidation state: in a salt it's usually smaller, and in an alloy it also counts how the atoms share the space.", "Our own script averages the atoms' charges, and gives any maximum of the density on a bond between two like atoms of a non-metal or metalloid to those atoms.", "Electrons between the atoms, as in an electride, count as an atom's unless the density has a maximum there.", "The values leave out spin–orbit coupling."], "structure": {"cell": {"a": 4.019, "c": 8.619}, "sites": [["La", "2g", 0, 0.5, 0.3554], ["Rh", "1a", 0, 0, 0], ["Ir", "1b", 0.5, 0.5, 0], ["P", "2g", 0, 0.5, 0.8565], ["O", "1c", 0.5, 0.5, 0.5], ["O", "1d", 0, 0, 0.5]], "relaxed_in": "r²SCAN", "starting_structure": "a calculated one from the Open Quantum Materials Database"}, "values": {"mean_charges_e": {"La": 2.0, "Rh": -0.17, "Ir": -0.45, "P": -0.35, "O": -1.34}, "mean_basin_volumes_Å3": {"La": 19.2, "Rh": 16.8, "Ir": 19.6, "P": 19.1, "O": 13.2}}, "ground_state": {"method": "r²SCAN", "program": "our DFT code", "energy_above_hull_meV_per_atom": 0, "magnetic_order": "none"}, "run_times": {"this_property": ["Our DFT code, r²SCAN single point with Bader charges (8 atoms, 576 k-points): 40 s on 4 vCPUs (AMD EPYC)."]}}